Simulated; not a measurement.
{"formula": "TlMgAuSe2", "space_group": "P2/c", "property": "electric field gradients and quadrupole couplings", "method": {"name": "r²SCAN+rVV10", "program": "dft", "known_error": "These runs use's own PAW data, which differ from the ground state's."}, "notes": ["The gradients are for atoms at rest. Vzz is the tensor's principal value of largest size. A coupling is the size of eQVzz/h, for the isotope's tabulated quadrupole moment Q (Stone, IAEA, INDC(NDS)-0833, 2021).", "Spin–orbit coupling is left out, which can move the gradients at and beside Tl and Au. In our tests it moved some heavy elements' by next to nothing, and Bi's in Bi₂Se₃ by over half.", "We haven't compared a gradient at Tl with measurement, so the known error doesn't cover it.", "The remaining notes are on the crystal's structure and ground state.", "The gap in r²SCAN+rVV10 is typically 20 to 30% too narrow, by our tests.", "With spin–orbit coupling a gap in r²SCAN+rVV10 is usually too narrow, so it needn't be nearer the real one than the gap without."], "values": {"sites": {"Tl": {"Vzz_1e21_V_per_m2": 8.07, "asymmetry": 0.6}, "Mg": {"Vzz_1e21_V_per_m2": 1.63, "asymmetry": 0.07, "isotope": "25Mg", "quadrupole_coupling_size_MHz": 7.83, "highest_NQR_line_MHz": 2.35}, "Au": {"Vzz_1e21_V_per_m2": -48.7, "asymmetry": 0.36, "Vzz_axis": "towards a neighbouring Se", "isotope": "197Au", "quadrupole_coupling_size_MHz": 645, "highest_NQR_line_MHz": 329}, "Se": {"Vzz_1e21_V_per_m2": 19.3, "asymmetry": 0.25}}}, "structure": {"cell": {"a": 7.209, "b": 5.628, "c": 6.808, "beta": 106.64}, "sites": [["Tl", "2e", 0, 0.3235, 0.25], ["Mg", "2f", 0.5, 0.9901, 0.25], ["Au", "2b", 0.5, 0.5, 0], ["Se", "4g", 0.2562, 0.1882, 0.9313]], "relaxed_in": "r²SCAN+rVV10", "starting_structure": "a calculated one from the Alexandria database"}, "ground_state": {"method": "r²SCAN+rVV10", "program": "dft", "energy_above_hull_meV_per_atom": 71, "magnetic_order": "none"}, "notes_on_the_results": {"notes": ["By Löwdin's projections in the DFT code, Au's d orbitals hold 9.73 electrons, and dxy + dx²−y² − (dxz + dyz)/2 − dz² is +0.20, with z along the axis of Vzz. These counts move charge from anions to cations, so they compare only between sites with like neighbours, and to about 0.03 electron. A positive imbalance makes Vzz more positive, but uneven p orbitals, which aren't counted, often outweigh it.", "The gradient at Au is less sure than the known error says. Those of linear gold(I) were 11 to 38% too small, and those of square-planar gold(III) up to 1.9 mm/s off, most of all where the measured one is near zero."]}, "run_times": {"this_property": ["r²SCAN+rVV10 single point with electric field gradients (10 atoms, 150 k-points): 31 s on 4 vCPUs (Intel Xeon).", "r²SCAN+rVV10 single point (10 atoms, 150 k-points): 20 s on 16 vCPUs (Intel Xeon).", "Together these used 7.4 vCPU-minutes."]}}